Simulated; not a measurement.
{"material": "amorphous In₁₆As₇Se₅₅Te₂₂", "nominal_atomic_percent": {"As": 7.0, "In": 16.0, "Se": 55.0, "Te": 22.0}, "how_its_cells_were_made": "A learned potential (a NEP) cooled 6 melts of about 101 atoms (starting temperature 1200 K) at 0.7 K/ps, under 0.3 GPa, and another, PET-MAD, annealed them. VASP, in r²SCAN+rVV10 without spin, then relaxed each glass's atoms and volume at 0 K. The melts were cooled under a load, which was chosen to bring six trial glasses near their measured densities. So fast a quench leaves more disorder than a real glass has, and the composition may really crystallise or unmix.", "remarks": ["Some of these results are doubtful; see the notes after them."], "cell": "Number 3 of 5. One cell's values scatter about the glass's.", "atoms_in_the_cell": {"As": 7, "In": 17, "Se": 57, "Te": 23}, "structure": {"method": "A learned potential's quench, last relaxed in r²SCAN+rVV10 by our DFT code.", "cubic_cell_side_angstrom": 14.679, "positions_angstrom": {"As": [[6.3, 13.37, 2.42], [1.03, 4.22, 3.45], [0.32, 11.01, 5.9], [10.71, 7.87, 4.03], [0.29, 6.67, 14.31], [7.6, 6.24, 12.69], [2.72, 10.47, 12.16]], "In": [[3.86, 14.2, 8.69], [6.46, 9.74, 12.44], [9.94, 8.44, 7.61], [14.17, 4.33, 6.78], [2.49, 13.52, 2.26], [12.56, 4.04, 13.78], [14.26, 14.23, 8.48], [3.39, 6.69, 12.45], [7.07, 7.68, 4.9], [1.1, 0.81, 5.11], [1.88, 2.01, 11.53], [4.26, 11.42, 5.09], [12.98, 2.74, 10.0], [9.42, 5.09, 5.84], [11.5, 6.89, 11.14], [0.03, 7.26, 5.08], [13.25, 14.1, 11.82]], "Se": [[1.68, 3.35, 5.73], [4.14, 1.93, 7.69], [4.46, 11.71, 2.39], [8.7, 2.72, 11.01], [14.55, 1.14, 2.62], [8.84, 10.79, 2.19], [12.37, 13.53, 4.89], [13.95, 8.0, 1.45], [0.55, 12.8, 10.64], [4.65, 11.75, 9.18], [4.37, 10.1, 13.93], [14.64, 4.47, 0.55], [0.59, 6.62, 7.6], [7.71, 12.24, 0.77], [6.06, 2.66, 2.2], [7.95, 8.02, 14.3], [2.61, 6.84, 0.24], [1.85, 13.62, 7.02], [5.84, 9.61, 6.38], [11.33, 1.77, 13.48], [7.35, 12.48, 4.41], [12.53, 11.96, 8.01], [13.39, 9.47, 4.97], [2.24, 9.79, 5.09], [11.94, 3.97, 7.93], [8.99, 6.24, 3.46], [0.41, 12.02, 2.76], [5.62, 13.54, 5.67], [4.06, 0.47, 11.22], [13.29, 4.95, 11.43], [11.9, 0.38, 9.8], [12.18, 8.2, 8.96], [6.1, 12.14, 10.98], [11.83, 12.33, 13.05], [13.29, 0.68, 6.22], [5.82, 7.35, 11.38], [13.5, 4.97, 4.2], [14.37, 1.48, 12.86], [9.39, 9.53, 5.2], [0.68, 2.03, 9.07], [12.34, 8.64, 12.84], [8.64, 10.49, 8.97], [8.99, 10.28, 12.76], [2.0, 6.43, 3.57], [2.18, 14.18, 14.41], [1.06, 9.99, 8.04], [9.74, 2.57, 6.22], [9.0, 6.46, 10.75], [7.85, 1.65, 5.1], [3.23, 0.8, 3.65], [8.84, 0.72, 3.16], [8.22, 0.41, 10.98], [1.99, 8.4, 11.11], [10.46, 5.46, 14.55], [11.54, 6.68, 5.95], [7.99, 6.64, 7.41], [5.77, 8.46, 2.72]], "Te": [[9.75, 2.92, 2.13], [6.29, 2.96, 8.43], [12.11, 0.84, 3.17], [7.75, 0.02, 8.46], [3.24, 6.17, 6.96], [0.84, 11.02, 13.96], [1.62, 9.99, 1.78], [10.08, 11.85, 11.06], [2.6, 2.08, 14.67], [3.12, 4.45, 10.74], [11.53, 7.77, 0.39], [5.73, 5.04, 5.31], [9.01, 2.58, 14.12], [5.3, 2.48, 14.46], [4.43, 8.34, 8.14], [9.23, 12.51, 7.56], [11.43, 13.8, 0.81], [6.16, 6.53, 1.2], [11.4, 11.58, 2.39], [6.03, 3.61, 11.11], [4.48, 4.62, 2.9], [4.34, 13.12, 12.89], [13.85, 10.6, 9.65]]}}, "density": {"method": "The volume that VASP's r²SCAN+rVV10 gave after the learned potential's quench.", "known_error": "It was about 4% under the measured density in 32 chalcogenide glasses and films.", "g_per_cm3": 5.2}, "thermal_conductivity": {"method": "Calculated by the harmonic theory of Allen and Feldman, in r²SCAN+rVV10 without spin, by our plane-wave PAW DFT code. That relaxed the cell's atoms again at its volume, to 0.003 eV/Å, and found its force constants by perturbation theory, at 300 eV and Γ. They were interpolated to 4×4×4 wavevectors. The long-ranged forces of the Born charges are left out in this cell, where the filled and empty levels at that k-point, which may be a defect's, lie within 0.5 eV, and the levels there are smeared by 0.05 eV. A mode's diffusivity sums its couplings to the others by the heat flux, and we gave that sum's delta function a Gaussian's standard deviation of 0.32 meV, which is four spacings of the lower half of the modes. The modes have Bose–Einstein statistics, and the structure is frozen at every temperature. Anharmonicity, the long free paths of sound waves, any electrons' heat and a film's interfaces are left out.", "known_error": "It usually reads low, and it failed its check on changes. For about 35 chalcogenide glasses and films at room temperature, it gave a median of about 0.75 of the measured value, and 0.6 to 1.15 for eight in ten. Most bulk selenides read about 0.7, as did Ge₂Sb₂Te₅, the best-measured film, while one laboratory's films and two Te-rich glasses mostly read high. It followed the changes among bulk Ge–Ga–Se glasses, but among like tellurides it did worse than assuming none. Other temperatures are unchecked, and many such glasses soften or crystallise below 600 K.", "at_300_k_w_per_m_k": 0.152, "along_x_y_and_z_at_300_k_w_per_m_k": [0.159, 0.152, 0.146], "by_temperature_w_per_m_k": {"100 K": 0.141, "150 K": 0.147, "200 K": 0.15, "250 K": 0.151, "300 K": 0.152, "400 K": 0.153, "500 K": 0.153, "600 K": 0.153}}, "notes_on_the_results": {"remarks": ["1 of the 6 melts ended with crystallites or stacked layers, and is left out."]}, "run_times": ["r²SCAN+rVV10 relaxation, perturbation theory and Allen–Feldman sums in our DFT code (104 atoms): 3,140 s on 16 vCPUs (AMD EPYC)."]}